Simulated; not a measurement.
{"series": "In in place of Al at the dislocations of AlP", "what_changes": "the dislocation", "about": "These values are gathered from the members' own records, and the series may have further members that aren't given here. A pair of members is compared in the methods that have both. The methods disagree on it if two put it in opposite orders, each by more than any stated margin, and it's otherwise too close to tell if one is within that margin. Signs are counted likewise. A percentage is null where the mean size is within the margin. Agreement between methods doesn't show that they're right.", "quantities": [{"quantity": "the binding energy at the best place found, with the Fermi level at mid-gap unless a note says otherwise, in eV (positive for attraction)", "methods_and_checks": ["Plane-wave PAW DFT, on periodic arrays of dislocations 1 to 4 nm apart. r²SCAN relaxed the structures, and the other methods are single points. This kind of calculation missed its small check against measurements. In Si, r²SCAN binds neutral O 44% and neutral B 90% more strongly than measured, and neutral Au 53% more weakly, though measurements average over sites. A weaker check of sites, mostly against images of nitride alloys, passed with 9 of 10: in eight cases in GaN, AlN and diamond (four from one experiment) r²SCAN puts the solute on the observed side of the core, as its size alone would, and in GaN it picks the dislocation that gathers more Al, but not the one that gathers more Mg. Binding energies in other hosts, and the charge levels, are unchecked."], "members": [{"member": "30° Shockley partial (Al core)", "note": "Its Fermi level is 55% of the way up the gap. In HSE06 the clean cell would itself take up charge at that Fermi level, so the neutral line isn't the true reference there.", "r²SCAN": 0.25, "HSE06": 0.22, "dielectric-dependent r²SCAN hybrid": 0.25}, {"member": "30° Shockley partial (P core)", "note": "In r²SCAN the clean cell would itself take up charge at that Fermi level, so the neutral line isn't the true reference there.", "r²SCAN": 0.21, "HSE06": 0.21, "dielectric-dependent r²SCAN hybrid": 0.21}], "agreement": {"margin": 0.03, "all methods": {"on_each_member's_sign": {"agree": 2, "disagree": 0}, "on_each_pair's_order": {"agree": 0, "disagree": 0, "too_close_to_tell": 1}}, "HSE06 against r²SCAN": {"on_each_member's_sign": {"agree": 2, "disagree": 0}, "on_each_pair's_order": {"agree": 0, "disagree": 0, "too_close_to_tell": 1}, "mean_difference": -0.015, "mean_absolute_difference_as_percent_of_the_mean_size": 6.5, "mean_absolute_difference_in_changes_between_members_as_percent_of_their_mean_size": 75.0}, "dielectric-dependent r²SCAN hybrid against r²SCAN": {"on_each_member's_sign": {"agree": 2, "disagree": 0}, "on_each_pair's_order": {"agree": 1, "disagree": 0}, "mean_difference": 0.0, "mean_absolute_difference_as_percent_of_the_mean_size": 0.0, "mean_absolute_difference_in_changes_between_members_as_percent_of_their_mean_size": 0.0}}}]}